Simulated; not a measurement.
{"formula": "FePtSb6", "space_group": "C2/m", "property": "a calculation that gave no result", "of": {"calculation": "a search for hops corrected in HSE06", "settings": {"ion": "Sb", "by": "vacancy", "charge": 0, "directions": 1}}, "method": {"name": "a search for hops corrected in HSE06, for the crystal as relaxed in r²SCAN+rVV10", "program": "dft"}, "notes": ["The remaining notes are on the crystal's structure and ground state.", "Without spin–orbit coupling, a narrow gap in r²SCAN+rVV10 of a compound of Sb, Te, Hg or Tl can be too wide as well as too narrow."], "caution": "Some of these results are doubtful; see the notes after them.", "structure": {"cell": {"a": 13, "b": 9.189, "c": 9.207, "beta": 134.86}, "sites": [["Fe", "4e", 0.25, 0.25, 0], ["Pt", "4f", 0.25, 0.25, 0.5], ["Sb", "4i", 0.151, 0, 0.3014], ["Sb", "4i", 0.1745, 0, 0.0148], ["Sb", "8j", 0.0099, 0.3442, 0.8478], ["Sb", "8j", 0.155, 0.1627, 0.6651]], "relaxed_in": "r²SCAN+rVV10", "starting_structure": "a calculated one from the Alexandria database"}, "ground_state": {"method": "r²SCAN+rVV10", "program": "dft", "energy_above_hull_meV_per_atom": 0, "magnetic_order": "none"}, "notes_on_the_results": {"notes": ["Those differ slightly, which adds to the error of any difference between the runs, and can by itself fail a check.", "No barrier is given for Sb by vacancies in a neutral cell, since HSE06's saddle wasn't reached in 10 steps. The search ran in the learned potential PET-MAD, in a supercell of 48 atoms that repeats every 9.2 Å, with the crystal's lattice held. The supercell is neutral, but its vacancy may pass charge to the crystal's bands, and a real one may be charged. The lattice is r²SCAN+rVV10's, and HSE06's own could give another barrier. Nothing is added to HSE06 for the dispersion forces that the ground state's method has. r²SCAN+rVV10 by the DFT code ran first, and put the saddle that seems to limit the path at 1.28 eV above one form of the vacancy, which needn't be the lowest in r²SCAN+rVV10, with no correction for the cell's size. That isn't HSE06's value. As the potential relaxes it in this supercell, without DFT, the vacancy is lowest at Sb1. It is 0.52 eV higher at Sb3, 0.56 eV higher at Sb4 and 0.74 eV higher at Sb2. In HSE06, Sb4 is the lowest, and Sb3 is 0.01 eV higher, Sb1 is 0.03 eV higher and Sb2 is 0.47 eV higher. Energies are counted from the vacancy's lowest form, and the potential's values, in the same supercell, are in brackets. Those values and all of the potential's other figures below come from structures that the potential relaxed and DFT didn't. The potential's figures are counted from its own lowest form, which it puts 0.56 eV below the one that is lowest in HSE06. The vacancy's hops calculated in HSE06 are one from Sb3 to Sb3, of 2.86 Å along b, with its saddle at 0.26 eV (1.44); one from Sb1 to Sb2, of 2.86 Å in the ac plane, at 0.36 eV (1.40); one from Sb3 to Sb3, of 2.99 Å in the ac plane, at 0.41 eV (1.52); one from Sb4 to Sb4, of 2.86 Å in the ac plane, at 0.46 eV (1.63); one from Sb4 to Sb4, of 2.99 Å along b, at 0.47 eV (1.56); one from Sb4 to Sb2, of 3.39 Å, at 1.08 eV (1.88); one from Sb3 to Sb2, of 3.63 Å along ⟨211⟩, at 1.17 eV (1.92); one from Sb3 to Sb1, of 4.00 Å, at 1.24 eV (1.57); one from Sb4 to Sb3, of 3.69 Å, at 1.26 eV (1.66); one from Sb4 to Sb1, of 3.87 Å, at 1.35 eV (1.69); one from Sb4 to Sb1, of 3.63 Å along ⟨012⟩, at 1.37 eV (1.59); one from Sb4 to Sb3, of 3.40 Å, at 1.41 eV (1.64); one from Sb3 to Sb1, of 3.49 Å along ⟨121⟩, at 1.56 eV (1.74); one from Sb1 to Sb2, of 3.00 Å along [101], at 1.91 eV (1.61). DFT's steps broke off before they had settled the saddle at 1.08 eV, so that energy is only the last step's, and is no result. The potential's own energies, on structures that it relaxed and DFT didn't, give 1.61 eV in this supercell. Taken as they stand, DFT's give a path along [101] at 1.17 eV. That figure comes from a run that broke down, so it is no result. For such a defect a potential can be much farther from DFT than for a simple ion in a salt. In the supercell the potential has 1.57 eV for the saddle that limits its own easiest path, and on the same structures, with no atom moved, a second potential, PET-OMat, has 1.53 eV."]}, "run_times": {"this_calculation": ["HSE06 single point (16 atoms, 2×2×2 k-mesh): 12 s on 16 vCPUs (AMD EPYC).", "HSE06 single point, 89 runs (47 atoms, 6 k-points, spin-polarised): 3.1 to 23 min each on 32 vCPUs, summing to 11 h.", "r²SCAN+rVV10 single point (16 atoms, 2×2×2 k-mesh): 12 s on 4 vCPUs (AMD EPYC).", "r²SCAN+rVV10 single point, 64 runs (47 atoms, 6 k-points, spin-polarised): 31 s to 2.1 min each on 16 vCPUs, summing to 57 min.", "The learned potential PET-MAD, relaxations and nudged elastic bands for a vacancy's hops, then single points of the smaller cell in PET-OMat (47 atoms, at least 18 paths, minima and saddles relaxed again with 239 atoms): 10 min on 16 vCPUs (AMD EPYC).", "The learned potential PET-MAD, finite-difference Hessian to precondition DFT's steps, 18 runs (47 atoms): 28 to 44 s each on 4 vCPUs, summing to 10 min.", "HSE06 single point (47 atoms, 6 k-points, spin-polarised): 9.0 h on 32 vCPUs (Intel Xeon).", "Together these used 652 vCPU-hours."]}}